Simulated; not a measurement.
{"formula": "AgReO2F4", "space_group": "P-42_1m", "property": "one free layer's structure and bands, and the energy to peel it off the crystal", "method": {"name": "r²SCAN+rVV10, with HSE06 for the gap that is marked so", "program": "dft", "known_error": "In our tests its exfoliation energies lay within the wide scatter of measurements for three crystals and 35% under the one measurement for a fourth, the gaps of 11 monolayers were on average a fifth narrower than tunnelling spectra give on a substrate (which itself narrows them), and the ionisation energies of three dichalcogenides were within 0.15 eV of the usual values on a substrate, so that with the narrow gaps their affinities came out 0.4 to 0.6 eV too large, while wide-gap BN's ionisation energy was 1.5 eV too small. Those tests were all without HSE06."}, "notes": ["The layer's other figures leave out spin–orbit coupling.", "The shortest contact between the crystal's layers is O–O.", "The layer was relaxed with about 14 Å of vacuum between its images, keeping its symmetry, and wasn't tested for distortions or unstable vibrations. Its cell is converged to about 0.3% by its stress, with any steps made between relaxations in fixed cells.", "The space group and the ground state are the bulk crystal's, as are the sizes of the errors in the later notes, though their warnings about the method hold for the layer too.", "The remaining notes are on the crystal's structure and ground state.", "r²SCAN+rVV10 puts Cu's and Ag's filled d levels too high, so such a compound's gap is typically 1 to 2 eV too narrow, and can close.", "With spin–orbit coupling a gap in r²SCAN+rVV10 is usually too narrow, so it needn't be nearer the real one than the gap without."], "caution": "Some of these results are doubtful; see the notes after them.", "values": {"exfoliation_energy_meV_per_Å2": 17.9, "exfoliation_energy_meV_per_atom": 27, "layer_band_gap_eV": 2.02, "layer_gap_is_direct": false, "layer_least_direct_gap_eV": 2.14, "layer_valence_top_at": "X", "layer_conduction_bottom_at": "M", "layer_band_gap_hse06_eV": 3.43, "layer_band_gap_with_spin_orbit_eV": 1.85, "layer_ionisation_energy_eV": 7.63, "layer_electron_affinity_eV": 5.61, "layer_magnetic_order": "none", "layer_thickness_between_outermost_nuclei_Å": 8.04, "layer_strain_when_freed_percent": -0.2, "layer_spacing_in_the_crystal_Å": 9.66, "shortest_contact_between_layers_Å": 3.01}, "structure": {"free_layer": {"layer_group_in_its_standard_setting": "p-42_1m", "cell": {"a": 4.9, "b": 4.9, "gamma": 90.0}, "columns": ["element", "x", "y", "height_Å"], "atoms": [["Ag", 0.0, 0.5, -0.736], ["Ag", 0.5, 0.0, 0.736], ["Re", 0.5, 0.0, -2.982], ["Re", 0.0, 0.5, 2.982], ["O", 0.3094, 0.8094, -4.021], ["O", 0.6906, 0.1906, -4.021], ["O", 0.1906, 0.3094, 4.021], ["O", 0.8094, 0.6906, 4.021], ["F", 0.2346, 0.2654, -2.638], ["F", 0.7654, 0.7346, -2.638], ["F", 0.323, 0.823, -1.358], ["F", 0.6771, 0.177, -1.358], ["F", 0.177, 0.323, 1.358], ["F", 0.8229, 0.677, 1.358], ["F", 0.2654, 0.7654, 2.638], ["F", 0.7346, 0.2346, 2.638]], "relaxed_in": "r²SCAN+rVV10"}, "bulk_crystal": {"cell": {"a": 4.911, "c": 9.657}, "sites": [["Ag", "2c", 0, 0.5, 0.0771], ["Re", "2c", 0, 0.5, 0.6924], ["O", "4e", 0.1907, 0.6907, 0.5851], ["F", "4e", 0.1767, 0.6767, 0.8604], ["F", "4e", 0.2352, 0.7352, 0.272]], "relaxed_in": "r²SCAN+rVV10", "starting_structure": "a calculated one, made by putting other elements into a structure from the Materials Project or the Crystallography Open Database and relaxing it with the learned potential PET-OMat"}}, "ground_state": {"method": "r²SCAN+rVV10", "program": "dft", "energy_above_hull_meV_per_atom": 0, "magnetic_order": "none"}, "notes_on_the_results": {"notes": ["Where the edges lie is less sure than the gap, since other valleys may come close.", "In HSE06, by the DFT code, at the same positions and without spin–orbit coupling, the layer's gap is 3.43 eV, indirect by 0.14 eV. The crystal's gap in HSE06 is 3.39 eV.", "In the DFT code's r²SCAN+rVV10, the layer's gap is 1.85 eV with spin–orbit coupling and 2.02 eV without."]}, "run_times": {"this_property": ["r²SCAN+rVV10 single point, 8 runs (16 atoms): from 7 s to 32 s (both of those: 75 k-points) on 4 vCPUs, summing to 98 s.", "r²SCAN+rVV10 relaxation in a fixed cell, 3 runs (16 atoms, 25 k-points, cell with vacuum): from 9 s to 10 s (both of those: 5 steps) on 16 vCPUs (AMD EPYC), summing to 29 s.", "r²SCAN+rVV10 single point with band energies, 4 runs (16 atoms, 25 k-points, cell with vacuum): from 10 s to 31 s (both of those: bands at 40 k-points) on 16 vCPUs, summing to 61 s.", "HSE06 single point with band energies, 2 runs (16 atoms, bands at 3 k-points): 31 s (25 k-points, cell with vacuum) and 36 s (75 k-points) on 16 vCPUs (AMD EPYC).", "r²SCAN+rVV10+SOC single point with band energies, 2 runs (16 atoms, 16 k-points, cell with vacuum): 22 s (bands at 14 k-points) and 26 s (with a search for the band edges over many further k-points) on 16 vCPUs.", "Together these used 61 vCPU-minutes."]}}